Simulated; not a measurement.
{"reaction": "[Pt(H₂O)₄]²⁺ + C₂O₄²⁻ ⇌ [Pt(C₂O₄)(H₂O)₂] + 2 H₂O", "what": "Binding of C₂O₄²⁻, to give Pt(II) with 1 × oxalate, at a net charge of 0", "ligand": {"name": "oxalate", "as_a_neutral_molecule": "C₂H₂O₄", "SMILES_without_its_movable_protons,_and_with_its_donors_numbered": "[O-:1]C(=[O:2])C([O-:3])=[O:4]"}, "about": "An equilibrium in water at 25 °C and infinite dilution, of the sort that decides what wet etches, cleans and polishes dissolve and keep in solution. A complex here has one central atom, and is given in its lowest form found, with whatever number of bound waters that has. Ions and ligands are crossed to fill series, so many of these species would really precipitate, polymerise or react further, or form too slowly to be seen, and none of that is considered.", "series": ["Binding of C₂O₄²⁻, to give M(II) with 1 × oxalate, at a net charge of 0", "Binding of L, with a charge of −2, to give Pt(II) with 1 × L, at a net charge of 0", "Binding of C₂O₄²⁻, to give Pt(II) with n × oxalate, at a net charge of +2 − 2n"], "method": {"solvent": "There are two models of the water, both inside a continuum. The fuller one gives each solute 12 explicit outer waters, beyond any that are bound to its centre. The other has no outer waters. The continuum has no hydrogen bonds, and hydrates small or highly charged ions too weakly, so without outer waters a reaction that neutralises charge is often too favourable by many powers of ten.", "structures": "The learned potential OrbMol-v2, with a cheap continuum and corrections from DFT, searched the number of bound waters, the donors, the protons' places, the shape and the conformation. The lowest forms were then relaxed in B3LYP-D4 by PySCF, in C-PCM water with SMD's radii, with def2-SVP on H to F, def2-TZVP on heavier atoms (less the main groups' f functions), and diffuse functions on N, chalcogens and halogens. They were ranked by their free energy in ωB97M-V, the main method, less 8 kJ/mol for each bound water, which is our estimate of its gain from outer waters. The lowest was given outer waters, as were any close second and any likely form with one or two more bound waters, which may last only among outer ones. The lowest of those was then taken, by that method and the potential's vibrations, or by DFT's own where those were in doubt. It's used in every method. The model with no outer waters uses the form from which that cluster was begun, which needn't be its own lowest. Except under its clusters, a species is described below as it is with no outer waters.", "outer_waters": "The learned potential searched about 250 arrangements of the outer waters on that form, and B3LYP-D4 relaxed the whole of the likeliest cluster in which the solute keeps its protons and ligands. Its vibrations are from one-sided differences of DFT's forces, less the potential's estimate of their anharmonic error. A solute X has the chemical potential of X(H₂O)₁₂, less that of (H₂O)₁₂ at a twelfth of the liquid's concentration. One minimum so stands for the liquid's many arrangements. Bound waters may come off as it relaxes, which leaves more than 12 outer ones, and those further ones are subtracted at water's own chemical potential. The solute's conformation isn't searched again among the waters, so it may keep an inner hydrogen bond that they would really open. A free ligand, or an ion with only water's ligands, usually has the mean of two or three independent searches. Any CCSD(T) value with outer waters is ωB97M-V's, plus what CCSD(T) changes in the reaction without them, in which each proton is for this counted as H₃O⁺ less H₂O. There is none if a species has another form among the waters.", "free_energies": "All methods share the terms for nuclear motion: a rigid rotor with B3LYP-D4's unscaled harmonic vibrations, from differences of its forces, with Grimme's free-rotor entropy for modes under about 100 cm⁻¹. Small imaginary wavenumbers, which waters' nearly free turns often give, count as real. The terms include the spin's multiplicity and the symmetry number, which for a complex and its clusters is that of its donors on the nearest ideal polyhedron, halved if it's chiral and its ligand isn't. A linear complex has the whole molecule's, if that is larger. Other forms, conformers and orbital degeneracy aren't counted. Solutes are at 1 mol/L, and water is the pure liquid.", "energies": "Final energies are single points by PySCF, in the def2-TZVPD basis with density fitting, in SMD's continuum of water at 25 °C, with SMD18's radii for Br and I and at least 2 Å for each metal. Elements past Kr have def2's scalar-relativistic core potentials, and there is no other relativity, no spin–orbit coupling and no counterpoise correction. The second continuum is C-PCM, with 1.2 times the van der Waals radii (1.32 Å for H, and at least 2.4 Å for metals) and no surface tensions. The values in a vacuum are on the same structures. There most ions with two or more negative charges don't bind their last electrons, which only the basis holds in. CCSD(T) is a composite estimate of its basis limit in a vacuum, with ωB97M-V's solvation energy added: Hartree–Fock in quadruple zeta, MP2's correlation extrapolated from triple and quadruple zeta (both by PySCF), and Psi4's DLPNO-CCSD(T) less its local MP2 in triple zeta, with its normal cut-offs, but for a tight one on pairs and looser ones on triples. The bases are jun-cc-pV(n+d)Z for H, B to F and Al to Cl, cc-pwCVnZ for the d block, and aug-cc-pwCVnZ less its highest diffuse shell for the heavier p block, with core potentials from Cu on. The d block's outer cores and the heavier p block's d shells are correlated, and other cores are frozen. On 14 small reactions of ours, the local approximation was 0.014 eV (0.6% of their mean size) from canonical CCSD(T) on average, and at most 0.04 eV (3%), and bound every complex a little too weakly.", "water": "With outer waters, a water molecule's chemical potential is the step from (H₂O)₁₂ to (H₂O)₁₃, by the means of about 16 searches of each. Without them, it's that of one molecule in the continuum, at 55.34 mol/L.", "properties": "Charges, spins and Wiberg's bond orders are of ωB97M-V's orbitals in SMD, in intrinsic atomic orbitals that are built on the free atoms' Hartree–Fock orbitals. The frontier levels are that calculation's too, where the lowest empty one is often a diffuse state, and the dipole is about the centre of mass.", "tests": "Of 464 species that were searched again with twice the starts, 13 came out over 14 kJ/mol lower with outer waters, which is 2.5 powers of ten in a constant, and 13 as much higher. The largest fall was 25 kJ/mol. Of 925 searches of outer waters on ions that had several, 1 ended over 25 kJ/mol above their middle one, or the lower of two. Such a stray is left out, but wouldn't be noticed in a complex with a ligand, which nearly always has only one. In 189 reactions with no outer waters, ωB97M-V/def2-QZVPPD was 2.9 kJ/mol from the main method on average (4.2% of their free energies' mean size). In 189 reactions with no outer waters, ωB97M-V by Psi4 was 0.9 kJ/mol from the main method on average (1.3% of their free energies' mean size).", "runs": "The runs below include those on rival forms, whose warnings needn't apply to the forms that are used."}, "results": [{"model": "with 12 outer waters", "equation": "[Pt(H₂O)₄]²⁺ + C₂O₄²⁻ ⇌ [Pt(C₂O₄)(H₂O)₂] + 2 H₂O", "known_error": "Against 553 binding constants that were measured, or follow from measured constants, ωB97M-V's values with 12 outer waters were 2.5 powers of ten off on average (50% of their mean size), with a mean error of +1.8. The other methods' average misses were: PBE0-D3(BJ) 3.3, r²SCAN-D4 2.9, CCSD(T) 2.5 (on 131). Between like-charged cases that differ only in the ion or the ligand, the 2741 changes were off by 67% of their measured mean size, and 92% of the 1754 of a power of ten or more had the right sign. Within one oxidation state, the 2708 changes were off by 67% of their measured mean size, and 92% of the 1736 of a power of ten or more had the right sign. The check of ωB97M-V, whose marks were 2 powers of ten, 50% and 85%, was missed. For the 172 with a ligand that we class, like this one, as binding by two donors, the mean error was +2.3, with a standard deviation of 1.8. For the 77 with this case's charges, the mean error was +2.1, with a standard deviation of 2.1. For the 9 with this ligand, the mean error was +1.9, with a standard deviation of 1.5. Too few have this ion to give an error for those.", "scatter": "Independent searches of one solute's outer waters scatter by about 6 kJ/mol, which here is a standard deviation of about 1.3 in the value.", "log₁₀ K of binding": {"ωB97M-V": 10.2, "PBE0-D3(BJ)": 11.2, "r²SCAN-D4": 11.0, "CCSD(T)": 13.9}, "agreement": "The 4 methods agree in sign, and span 3.7, or 36% of ωB97M-V's value. They share the structures and the model of the water, whose errors aren't in that spread."}, {"model": "with no outer waters", "equation": "[Pt(H₂O)₄]²⁺ + C₂O₄²⁻ ⇌ [Pt(C₂O₄)(H₂O)₂] + 2 H₂O", "known_error": "Against 553 binding constants that were measured, or follow from measured constants, ωB97M-V's values with no outer waters were 9.3 powers of ten off on average (185% of their mean size), with a mean error of +9.3. The other methods' average misses were: PBE0-D3(BJ) 10.0, r²SCAN-D4 10.1, LC-ωPBE-D3(BJ) 10.4, CCSD(T) 9.1 (on 188). Between like-charged cases that differ only in the ion or the ligand, the 2741 changes were off by 121% of their measured mean size, and 93% of the 1754 of a power of ten or more had the right sign. Within one oxidation state, the 2708 changes were off by 120% of their measured mean size, and 93% of the 1736 of a power of ten or more had the right sign. The check of ωB97M-V, whose marks were 2 powers of ten, 50% and 85%, was missed. For the 172 with a ligand that we class, like this one, as binding by two donors, the mean error was +9.8, with a standard deviation of 4.6. For the 77 with this case's charges, the mean error was +10.2, with a standard deviation of 3.4. For the 9 with this ligand, the mean error was +8.8, with a standard deviation of 1.9. Too few have this ion to give an error for those.", "log₁₀ K of binding": {"ωB97M-V": 24.1, "PBE0-D3(BJ)": 25.1, "r²SCAN-D4": 26.6, "LC-ωPBE-D3(BJ)": 24.4, "CCSD(T)": 27.9}, "agreement": "The 5 methods agree in sign, and span 3.8, or 16% of ωB97M-V's value. They share the structures and the model of the water, whose errors aren't in that spread.", "in_another_continuum": {"ωB97M-V in C-PCM": 36.4}}], "free_energy's_parts_kJ_per_mol": {"ωB97M-V energy in a vacuum": -1748.7, "ωB97M-V SMD solvation": 1629.9, "B3LYP-D4 nuclear motion, with spin and symmetry": -18.9, "total with no outer waters": -137.8, "ωB97M-V change to the model with outer waters": 79.6, "total with 12 outer waters": -58.1}, "species": [{"species": "[Pt(H₂O)₄]²⁺", "spin": "singlet", "spins_tried": ["singlet"], "coordination_number": 4, "shape": "square planar", "bonds_to_the_centre": [{"donor": "H₂O", "B3LYP-D4_lengths_Å": [2.039, 2.04, 2.04, 2.041], "ωB97M-V_bond_orders": [0.38, 0.38, 0.38, 0.38]}], "ωB97M-V_charges_e": {"Pt": 0.98, "H₂O, on average": 0.25}, "most_positive_proton": {"on": "O", "ωB97M-V_charge_e": 0.46, "B3LYP-D4_bond_length_Å": 0.976}, "ωB97M-V_levels_eV": {"highest filled": -10.311, "lowest empty": 0.051}, "ωB97M-V_dipole_D": 0.65, "ωB97M-V_SMD_solvation_energy_kJ_per_mol": -997.2, "CCSD_T1_diagnostic": 0.0139, "B3LYP-D4_zero_point_energy_kJ_per_mol": 272.6, "B3LYP-D4_symmetric_stretch_of_the_bonds_to_the_centre_cm⁻¹": 499, "symmetry_number": 8, "searched": {"relaxations by the learned potential": 264, "constitutions ranked by DFT": 3, "forms that DFT began to relax": 5}, "its_clusters_with_outer_waters": [{"hydrogen_bonds_given_to_the_outer_waters": 8, "hydrogen_bonds_taken_from_them": 1, "ωB97M-V_charge_on_them_e": 0.76, "B3LYP-D4_bonds_to_the_centre_Å": {"H₂O": [2.037, 2.038, 2.044, 2.045]}, "ωB97M-V_chemical_potential_less_that_with_no_outer_waters_kJ_per_mol": -75.3}, {"hydrogen_bonds_given_to_the_outer_waters": 8, "hydrogen_bonds_taken_from_them": 2, "ωB97M-V_charge_on_them_e": 0.74, "B3LYP-D4_bonds_to_the_centre_Å": {"H₂O": [2.038, 2.041, 2.043, 2.046]}, "ωB97M-V_chemical_potential_less_that_with_no_outer_waters_kJ_per_mol": -69.6}, {"hydrogen_bonds_given_to_the_outer_waters": 8, "hydrogen_bonds_taken_from_them": 2, "ωB97M-V_charge_on_them_e": 0.74, "B3LYP-D4_bonds_to_the_centre_Å": {"H₂O": [2.037, 2.042, 2.043, 2.05]}, "ωB97M-V_chemical_potential_less_that_with_no_outer_waters_kJ_per_mol": -62.2}]}, {"species": "C₂O₄²⁻", "spin": "singlet", "ωB97M-V_most_negative_donor's_charge_e": -0.78, "ωB97M-V_levels_eV": {"highest filled": -8.676, "lowest empty": 1.176}, "ωB97M-V_dipole_D": 0.0, "ωB97M-V_SMD_solvation_energy_kJ_per_mol": -932.7, "CCSD_T1_diagnostic": 0.0196, "B3LYP-D4_zero_point_energy_kJ_per_mol": 61.3, "symmetry_number": 4, "searched": {"relaxations by the learned potential": 176, "constitutions ranked by DFT": 1, "forms that DFT began to relax": 2}, "its_clusters_with_outer_waters": [{"hydrogen_bonds_given_to_the_outer_waters": 0, "hydrogen_bonds_taken_from_them": 8, "ωB97M-V_charge_on_them_e": -0.58, "ωB97M-V_chemical_potential_less_that_with_no_outer_waters_kJ_per_mol": -24.8}, {"hydrogen_bonds_given_to_the_outer_waters": 0, "hydrogen_bonds_taken_from_them": 8, "ωB97M-V_charge_on_them_e": -0.53, "ωB97M-V_chemical_potential_less_that_with_no_outer_waters_kJ_per_mol": -19.6}, {"hydrogen_bonds_given_to_the_outer_waters": 0, "hydrogen_bonds_taken_from_them": 8, "ωB97M-V_charge_on_them_e": -0.59, "ωB97M-V_chemical_potential_less_that_with_no_outer_waters_kJ_per_mol": -25.5}]}, {"species": "[Pt(C₂O₄)(H₂O)₂]", "spin": "singlet", "spins_tried": ["singlet"], "coordination_number": 4, "shape": "square planar", "opposite_each_other": ["H₂O and carboxyl O of C₂O₄", "H₂O and carboxyl O of C₂O₄"], "bonds_to_the_centre": [{"donor": "carboxyl O of C₂O₄", "B3LYP-D4_lengths_Å": [2.002, 2.002], "ωB97M-V_bond_orders": [0.45, 0.44]}, {"donor": "H₂O", "B3LYP-D4_lengths_Å": [2.074, 2.075], "ωB97M-V_bond_orders": [0.32, 0.32]}], "ωB97M-V_charges_e": {"Pt": 0.92, "C₂O₄": -1.35, "H₂O, on average": 0.22}, "most_positive_proton": {"on": "O", "ωB97M-V_charge_e": 0.453, "B3LYP-D4_bond_length_Å": 0.975}, "ωB97M-V_levels_eV": {"highest filled": -9.653, "lowest empty": 0.49}, "ωB97M-V_dipole_D": 24.89, "ωB97M-V_SMD_solvation_energy_kJ_per_mol": -238.4, "CCSD_T1_diagnostic": 0.0197, "B3LYP-D4_zero_point_energy_kJ_per_mol": 205.2, "symmetry_number": 2, "searched": {"relaxations by the learned potential": 660, "constitutions ranked by DFT": 34, "forms that DFT began to relax": 10}, "B3LYP-D4_harmonic_wavenumbers_cm⁻¹": "51i 74 83 137 150 173 198 219 294 351 392 444 449 467 580 599 631 657 770 806 815 837 916 1269 1387 1583 1586 1712 1733 3697 3703 3764 3770", "B3LYP-D4_atoms_Å": "Pt 0.000 0.000 0.000; O -0.212 -1.060 -1.685; C 0.917 -1.390 -2.242; O 1.010 -2.037 -3.274; C 2.187 -0.893 -1.489; O 1.948 -0.217 -0.403; O 3.307 -1.136 -1.914; O -2.046 0.150 0.309; O 0.357 1.089 1.728; H -2.318 -0.190 1.182; H 0.060 0.621 2.530; H -2.363 1.071 0.273; H -0.107 1.947 1.736", "its_clusters_with_outer_waters": [{"hydrogen_bonds_given_to_the_outer_waters": 4, "hydrogen_bonds_taken_from_them": 4, "ωB97M-V_charge_on_them_e": 0.23, "B3LYP-D4_bonds_to_the_centre_Å": {"carboxyl O of C₂O₄": [2.008, 2.025], "H₂O": [2.048, 2.048]}, "ωB97M-V_chemical_potential_less_that_with_no_outer_waters_kJ_per_mol": -30.8}], "the_first_cluster's_B3LYP-D4_atoms_Å": "Pt 0.000 0.000 0.000; O 0.069 -1.539 -1.314; C 1.215 -1.669 -1.919; O 1.463 -2.522 -2.756; C 2.284 -0.620 -1.495; O 1.901 0.226 -0.606; O 3.409 -0.610 -1.998; O -1.950 -0.341 0.523; O 0.138 1.605 1.264; H -2.112 -0.289 1.524; H 0.094 1.322 2.229; H -2.543 0.355 0.115; H -0.598 2.281 1.103; O -2.445 -0.155 3.072; H -3.063 0.614 3.072; H -1.599 0.181 3.445; O 4.416 1.958 -1.089; H 5.364 1.922 -0.892; H 4.187 1.055 -1.397; O 1.803 -1.288 3.356; H 2.610 -0.837 2.992; H 2.108 -1.762 4.145; O -2.605 1.117 -3.102; H -3.234 1.290 -3.819; H -2.494 0.132 -3.081; O 0.081 0.707 3.735; H 0.739 -0.044 3.695; H 0.363 1.289 4.456; O 4.601 -2.329 -3.877; H 5.495 -1.958 -3.921; H 4.132 -1.762 -3.227; O -1.750 3.325 0.725; H -2.191 3.655 1.523; H -2.430 2.783 0.255; O 3.917 0.043 2.295; H 3.584 0.922 1.981; H 4.593 0.250 2.958; O -3.395 1.593 -0.598; H -3.184 1.479 -1.567; H -4.361 1.560 -0.519; O -2.232 -1.583 -2.895; H -2.952 -1.977 -2.379; H -1.440 -1.664 -2.321; O -4.245 1.935 2.799; H -4.120 2.226 1.881; H -4.063 2.726 3.331; O 2.964 2.414 1.290; H 2.018 2.217 1.149; H 3.396 2.299 0.413"}], "run_times": ["a search by a learned potential (OrbMol-v2, with a cheap continuum), with single points by B3LYP-D4 in C-PCM water in PySCF, 3 runs (3 to 13 atoms): 18 to 68 s each on 8 vCPUs (AMD EPYC, Intel Xeon).", "relaxation of the likeliest forms by B3LYP-D4 in C-PCM water, in PySCF, 3 runs (3 to 13 atoms): 17 to 214 s each on 4 vCPUs (AMD EPYC).", "a search by a learned potential (OrbMol-v2, with a cheap continuum), with single points and forces by B3LYP-D4 in C-PCM water in PySCF (13 atoms): 95 s on 8 vCPUs (AMD EPYC).", "vibrations by B3LYP-D4 in C-PCM water, in PySCF, 4 runs (3 to 13 atoms): 5 to 333 s each on 4 vCPUs (AMD EPYC, Intel Xeon).", "def2-TZVPD single points in PySCF, in four functionals in SMD water, and in ωB97M-V also in C-PCM and a vacuum, 7 runs (3 to 13 atoms): 11 to 304 s each on 4 vCPUs (AMD EPYC).", "relaxation of the likeliest forms by B3LYP-D4 in C-PCM water, in PySCF, 3 runs (13 to 16 atoms): 69 to 360 s each on 8 vCPUs (AMD EPYC).", "a search of outer waters by a learned potential (OrbMol-v2, with a cheap continuum), 7 runs (42 to 49 atoms): 415 to 925 s each on 32 vCPUs (AMD EPYC, Intel Xeon).", "relaxation with outer waters by B3LYP-D4 in C-PCM water, in PySCF, 7 runs (42 to 49 atoms): 501 to 2,362 s each on 16 vCPUs (AMD EPYC, Intel Xeon).", "vibrations with outer waters by B3LYP-D4 in C-PCM water, in PySCF, 11 runs (42 to 49 atoms): 1,120 to 1,464 s each on 32 vCPUs (AMD EPYC, Intel Xeon).", "def2-TZVPD single points in PySCF, in three functionals in SMD water, 7 runs (42 to 49 atoms): 539 to 1,158 s each on 16 vCPUs (AMD EPYC, Intel Xeon).", "a search by a learned potential (OrbMol-v2, with a cheap continuum), with single points by B3LYP-D4 in C-PCM water in PySCF (16 atoms): 143 s on 16 vCPUs (AMD EPYC).", "a search by a learned potential (OrbMol-v2, with a cheap continuum), with single points and forces by B3LYP-D4 in C-PCM water in PySCF, 2 runs (19 atoms): 204 to 252 s each on 16 vCPUs (AMD EPYC, Intel Xeon).", "vibrations by B3LYP-D4 in C-PCM water, in PySCF (13 atoms): 151 s on 16 vCPUs (Intel Xeon)."]}